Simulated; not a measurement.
{"formula": "SiO2", "space_group": "P4_12_12", "property": "electronic permittivity and Born charges", "method": {"name": "HSE06 perturbation theory, with the ions held, on the structure from r²SCAN", "program": "dft", "known_error": "In our tests of HSE06 on 19 crystals without moments, the electronic permittivity was typically 2% from the measured one, and at worst 35% too low."}, "notes": ["The indices and the reflectance, at normal incidence, hold well below the gap and above the vibrations, and the polarisability is by Clausius and Mossotti's relation. A single permittivity is a mean over directions, and the single index and the reflectance follow from the mean electronic permittivity. The principal indices are listed lowest first, and the birefringence is their spread.", "Tensors have x along a and y in the plane of a and b, and a Born tensor is that of the atom at its site's listed position, with a row for each direction of the field.", "The structure's stability wasn't tested in HSE06.", "The remaining notes are on the crystal's structure and ground state.", "A real form can lie above another if it is made at high pressure or temperature. DFT can also misrank two forms, as r²SCAN puts rutile above anatase, and hcp Co above bcc.", "The gap in r²SCAN is typically 20 to 30% too narrow, by our tests."], "caution": "The crystal's structure or ground state is in some doubt; see the notes after the results.", "structure": {"cell": {"a": 4.984, "c": 6.926}, "sites": [["Si", "4a", 0.1982, 0.1982, 0], ["O", "8b", 0.1081, 0.7616, 0.4309]], "relaxed_in": "r²SCAN", "starting_structure": "a measured one from the Crystallography Open Database"}, "values": {"electronic_permittivity": 2.17, "refractive_index": 1.47, "principal_refractive_indices": [1.469, 1.473, 1.473], "birefringence": 0.004, "reflectance_below_the_gap": 0.036, "electronic_polarisability_Å3_per_formula_unit": 2.87, "electronic_permittivity_tensor": [[2.17, 0, 0], [0, 2.17, 0], [0, 0, 2.16]], "born_charges_e": [{"site": "Si", "mean": 3.35, "tensor": [[3.36, 0.02, -0.18], [0.02, 3.36, 0.18], [0.33, -0.33, 3.31]]}, {"site": "O", "mean": -1.67, "tensor": [[-2.3, 0.22, 0.79], [0.16, -1.06, -0.07], [0.79, -0.21, -1.65]]}]}, "measured": ["The measured electronic permittivity is 2.2, along c (quoted by Donadio et al., arXiv:cond-mat/0308077, 2003).", "The measured electronic permittivity is 2.21, in the basal plane (quoted by Donadio et al., arXiv:cond-mat/0308077, 2003).", "The measured refractive index is 1.484, for light polarised along c (Swanson and Tatge, 1953).", "The measured refractive index is 1.486, for light polarised in the basal plane (Swanson and Tatge, 1953).", "An index that is measured with visible or near-infrared light lies above its long-wavelength limit, and the more so the nearer the light is to the gap.", "Measured: electronic permittivity 2.211 (in the basal plane).", "Measured: electronic permittivity 2.202 (along c).", "Measured: refractive index 1.487 (low-cristobalite, at 589 nm, 298 K, synthetic, mean index, white light, immersion).", "Measured: refractive index 1.52 (keatite, at 589 nm, single listed value).", "Measured: size of the birefringence 0.003 (α-cristobalite, at 589 nm, approximate value).", "Measured: size of the birefringence 0.003 (α-cristobalite, single crystal, average value for the natural mineral)."], "ground_state": {"method": "r²SCAN", "program": "dft", "energy_above_hull_meV_per_atom": 7, "magnetic_order": "none"}, "notes_on_the_results": {"notes": ["The remaining notes are on the crystal's structure and ground state.", "The crystal lies 7 meV per atom above another structure of this formula, a measured one (COD 9005017) in space group P3_221."]}, "run_times": {"this_property": ["HSE06 single point (12 atoms, 3×3×3 k-mesh): 7 s on 16 vCPUs (AMD EPYC).", "HSE06 DFPT permittivity and Born charges with their ground state (12 atoms, 3×3×3 k-mesh, 4×4×4 k-mesh for the field's response in a reduced basis, 18-point k-mesh for the exact exchange in that response): 6.2 min on 16 vCPUs (AMD EPYC).", "Together these used 1.7 vCPU-hours."]}}